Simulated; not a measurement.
{"formula": "BaMn2O3", "space_group": "Immm", "property": "phonon spectrum", "method": {"name": "harmonic phonons by finite displacements in r²SCAN+U", "program": "The DFT code for the forces and phonopy 4.13 for the interpolation, with our own scripts for the force constants and sums", "known_error": "In our tests of r²SCAN on magnetic insulators, mostly with a U, the highest optical frequency at Γ, without any longitudinal shift, was typically 1% from the measured one and at worst 35% (17 crystals), and the entropy, which lacks the spins' part, up to 22% too low (4)."}, "notes": ["The force constants are from frozen waves at 6 distinct wavevectors, on a superlattice that is at least 7 Å across.", "Its magnetic state has less symmetry than its space group, as has any distortion that comes with it, which can split modes, and where it makes two kinds of one named point, the softer is listed.", "The LO–TO splitting is from Born charges and ε∞ found by perturbation theory with PBEsol+U, on the crystal as relaxed in PBEsol+U, with a U of 3.9 eV on Mn, so the longitudinal modes and the highest frequency are less sure than the rest.", "The optical frequencies at Γ are without the shift of the longitudinal modes.", "On a superlattice under 10 Å across the displacements may be off by 5% or more, since it has few of the long waves on which they rest.", "The sums over the modes are given whether or not the crystal survives to each temperature, and leave out anharmonicity, thermal expansion and the spins' part.", "An instability between the calculated wavevectors could be missed, as could a weak one to a uniform strain.", "The Debye temperature is that of a Debye spectrum with the same mean frequency, and can lie far from the usual one, which rests on the sound waves.", "The dispersion's lines are in the reciprocal axes of the conventional cell, and run from Γ up to the wave that doubles the primitive cell. A point with * is interpolated, which is least sure for the lowest branches, and can make a real mode imaginary. At ζ = 0 the longitudinal modes have their shift for that direction. On a superlattice under 10 Å across, a low mode with * can be off by half or more, as one was in our test of HfVGe. The moments make some equivalent directions unlike. Each line is only one of those, and its indices don't say which.", "Wavevectors q are in the reciprocal axes of the conventional cell.", "The remaining notes are on the crystal's structure and ground state.", "In our tests on oxides of divalent Mn or Ni, the gap in r²SCAN with a U was mostly too narrow, by up to 1.8 eV.", "r²SCAN+U can choose the wrong magnetic order, or give one to a crystal that really has none."], "caution": "The crystal's structure or ground state is in some doubt; see the notes after the results.", "structure": {"cell": {"a": 3.546, "b": 4.381, "c": 10.973}, "sites": [["Ba", "2a", 0, 0, 0], ["Mn", "4i", 0, 0, 0.312], ["O", "2c", 0.5, 0.5, 0], ["O", "4j", 0.5, 0, 0.2043]], "relaxed_in": "r²SCAN+U (U = 1.7 eV on Mn)", "starting_structure": "a measured one from the Crystallography Open Database"}, "values": {"has_imaginary_modes": false, "highest_frequency_cm-1": 570, "optical_frequencies_at_gamma_cm-1": [90, 117, 143, 155, 164, 206, 223, 254, 299, 322, 326, 331, 403, 430, 513], "highest_longitudinal_frequency_at_gamma_cm-1": 570, "frequencies_at_zone_boundary_cm-1": {"q = (0, 0, 1)": [55, 70, 79, 110, 114, 136, 177, 189, 193, 202, 236, 288, 314, 324, 398, 433, 448, 568], "q = (0, 1/2, 1/2)": [67, 87, 104, 130, 138, 140, 195, 198, 208, 217, 247, 312, 359, 365, 373, 415, 467, 552], "q = (1/2, 0, 1/2)": [72, 80, 118, 132, 158, 160, 169, 201, 243, 267, 293, 295, 303, 370, 378, 429, 431, 519], "q = (1/2, 1/2, 0)": [72, 87, 117, 143, 145, 179, 208, 217, 225, 230, 238, 260, 285, 313, 321, 435, 497, 536]}, "dispersion_cm-1": {"(ζ, 0, 0)": {"ζ = 0": [0, 0, 0, 103, 117, 143, 164, 180, 206, 224, 254, 309, 326, 331, 403, 430, 476, 513], "ζ = 1/4*": [55, 64, 110, 121, 122, 126, 186, 208, 239, 243, 248, 308, 313, 333, 411, 414, 467, 510], "ζ = 1/2*": [72, 79, 119, 130, 154, 163, 166, 210, 238, 267, 295, 296, 303, 369, 378, 416, 446, 517], "ζ = 3/4*": [70, 75, 103, 123, 133, 166, 190, 192, 200, 245, 253, 301, 318, 374, 378, 418, 421, 546], "ζ = 1": [55, 70, 79, 110, 114, 136, 177, 189, 193, 202, 236, 288, 314, 324, 398, 433, 448, 568]}, "(0, ζ, 0)": {"ζ = 0": [0, 0, 0, 90, 127, 143, 155, 164, 206, 254, 283, 311, 326, 331, 403, 430, 483, 513], "ζ = 1/4*": [54, 63, 93, 102, 132, 138, 161, 177, 225, 231, 273, 319, 327, 377, 391, 403, 477, 530], "ζ = 1/2*": [67, 87, 101, 132, 139, 146, 180, 198, 207, 216, 272, 291, 362, 362, 383, 413, 466, 551], "ζ = 3/4*": [62, 82, 87, 104, 144, 144, 170, 191, 197, 227, 251, 268, 331, 362, 389, 409, 467, 565], "ζ = 1": [55, 70, 79, 110, 114, 136, 177, 189, 193, 202, 236, 288, 314, 324, 398, 433, 448, 568]}, "(0, 0, ζ)": {"ζ = 0": [0, 0, 0, 90, 117, 155, 164, 174, 206, 223, 254, 299, 322, 331, 403, 430, 431, 570], "ζ = 1/4*": [19, 25, 43, 89, 116, 150, 168, 171, 205, 225, 250, 298, 322, 329, 402, 431, 434, 570], "ζ = 1/2*": [36, 47, 82, 86, 114, 143, 165, 173, 204, 229, 237, 295, 322, 322, 401, 432, 440, 569], "ζ = 3/4*": [49, 64, 82, 108, 112, 138, 169, 176, 202, 216, 234, 290, 316, 323, 399, 433, 446, 569], "ζ = 1": [55, 70, 79, 110, 114, 136, 177, 189, 193, 202, 236, 288, 314, 324, 398, 433, 448, 568]}}, "density_of_states": {"bin_width_cm-1": 40, "percent_of_modes": [0, 7, 11, 12, 9, 14, 9, 9, 7, 5, 6, 4, 2, 5, 0]}, "mean_frequency_cm-1": 251, "mean_frequency_by_element_cm-1": {"Ba": 100, "Mn": 197, "O": 337}, "debye_temperature_of_the_mean_frequency_K": 481, "widest_gap_cm-1": 13, "branch_groups": [{"branches": 17, "range_cm-1": [0, 497], "kinetic_energy_percent": {"O": 47, "Mn": 35, "Ba": 18}}, {"branches": 1, "range_cm-1": [510, 570], "kinetic_energy_percent": {"O": 95}}], "zero_point_energy_meV_per_atom": 46.6, "vibrational_free_energy_meV_per_atom": {"50 K": 46, "100 K": 44, "200 K": 31, "298 K": 8, "600 K": -101, "1000 K": -304}, "vibrational_entropy_J_per_K_mol_atoms": {"50 K": 2.1, "100 K": 7.4, "200 K": 17.9, "298 K": 26.0, "600 K": 42.1, "1000 K": 54.6}, "isochoric_heat_capacity_J_per_K_mol_atoms": {"50 K": 4.5, "100 K": 11.3, "200 K": 18.7, "298 K": 21.6, "600 K": 24.0, "1000 K": 24.6}, "isochoric_specific_heat_at_298_K_J_per_g_K": 0.44, "mean_on_site_force_constant_N_per_m": {"Ba": 96, "Mn": 148, "O": 120}, "rms_displacement_along_one_axis_at_298_K_Å": {"Ba": 0.088, "Mn": 0.08, "O": 0.091}, "rms_displacement_along_one_axis_at_0_K_Å": {"Ba": 0.037, "Mn": 0.043, "O": 0.061}, "rms_displacement_by_axis_at_298_K_Å": {"Ba": {"a": 0.083, "b": 0.094, "c": 0.087}, "Mn": {"a": 0.087, "b": 0.078, "c": 0.073}, "O": {"a": 0.095, "b": 0.087, "c": 0.091}}}, "ground_state": {"method": "r²SCAN+U", "program": "dft", "energy_above_hull_meV_per_atom": 0, "magnetic_order": "antiferromagnetic"}, "notes_on_the_results": {"notes": ["The zone's boundary is listed only where a wave doubles the cell. The softest mode there has 90% of its kinetic energy on Ba, and moves the atoms mostly along a. Ba moves furthest.", "The forces are those of its calculated antiferromagnetic order at 0 K.", "The remaining notes are on the crystal's structure and ground state.", "In its magnetic order, a distortion strains the crystal by up to 0.4%, which is averaged out in the structure that is given."]}, "run_times": {"this_property": ["r²SCAN+U single point, 57 runs (spin-polarised): from 10 s (12 atoms, 144 k-points) to 41 s (24 atoms, 72 k-points) on 16 vCPUs (AMD EPYC), summing to 21 min.", "PBEsol+U single point (12 atoms, 60 k-points, spin-polarised): 14 s on 4 vCPUs (AMD EPYC).", "PBEsol+U single point (12 atoms, 288 k-points, spin-polarised): 15 s on 16 vCPUs (AMD EPYC).", "PBEsol+U relaxation (12 atoms, 60 k-points, spin-polarised, 5 steps): 9 s on 16 vCPUs (AMD EPYC).", "PBEsol+U single point with band energies, 3 runs (12 atoms, 288 k-points, spin-polarised): from 12 s (bands at 20 k-points) to 18 s (bands at 95 k-points) on 16 vCPUs (AMD EPYC), summing to 43 s.", "PBEsol+U DFPT permittivity and Born charges with their ground state (12 atoms, 96 k-points, 192-point k-mesh for the field's response in a reduced basis, 320-point k-mesh for the sum of the electric susceptibility, spin-polarised): 7.1 min on 16 vCPUs (AMD EPYC).", "phonopy, phonon spectrum and thermal properties from given force constants (6 atoms): 4 s on 4 vCPUs (Intel Xeon).", "phonopy, phonon density of states from given force constants (6 atoms): 3 s on 4 vCPUs (Intel Xeon).", "phonopy, phonon dispersion from given force constants (6 atoms): 2 s on 4 vCPUs (Intel Xeon).", "Together these used 7.8 vCPU-hours."]}}